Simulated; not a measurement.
{"formula": "Sr3ZnNb2O9", "space_group": "P-3m1", "property": "large polarons", "method": {"name": "r²SCAN, by Fröhlich's model and Feynman's solution of it, from the band masses, the Born charges and the vibrations at Γ", "program": "dft", "known_error": "In our tests on six simple semiconductors and halides, the electrons' coupling lay within 20% of the value that follows from measurements in five (listed by Devreese, arXiv:cond-mat/0004497) and was half of it in CuCl (whose measured phonon we took from memory), and holes, edges of d or f bands and compounds of Pb, Bi or Po weren't tested."}, "notes": ["Masses are in electron masses, at the polar phonons' energy from each band edge, and α is the Fröhlich coupling. The model leaves out short-range forces, which can trap a carrier whatever its α.", "Here k is in the reciprocal vectors of the cell that is given.", "The remaining notes are on the crystal's structure and ground state.", "In a wide-gap oxide of Ti, V, Nb, Ta, Mo or W, the gap in r²SCAN is typically 0 to 15% below the measured edge of absorption, by our tests."], "caution": "Some of these results are doubtful; see the notes after them.", "values": {"electron_frohlich_coupling": null, "electron_polaron_binding_meV": null, "electron_polaron_mass_m_e": null, "hole_frohlich_coupling": null, "hole_polaron_binding_meV": null, "hole_polaron_mass_m_e": null, "mean_longitudinal_polar_phonon_meV": null}, "structure": {"cell": {"a": 5.671, "c": 6.971}, "sites": [["Sr", "1a", 0, 0, 0], ["Sr", "2d", "1/3", "2/3", 0.3349], ["Zn", "1b", 0, 0, 0.5], ["Nb", "2d", "1/3", "2/3", 0.8208], ["O", "3e", 0.5, 0, 0], ["O", "6i", 0.1697, 0.8303, 0.6733]], "relaxed_in": "r²SCAN", "starting_structure": "a calculated one from the Materials Project"}, "ground_state": {"method": "r²SCAN", "program": "dft", "energy_above_hull_meV_per_atom": 0, "magnetic_order": "none"}, "notes_on_the_results": {"notes": ["A vibration at Γ is imaginary, at 74i cm⁻¹, so the crystal would distort. That vibration's kinetic energy is 100% O.", "ε∞ is 4.47. What follows is for the undistorted crystal, and leaves out any vibration that stays imaginary with the long wave's own field. By the others, 1/ε∞ − 1/ε₀, as a mean over directions, is 0.213. The longitudinal polar modes that screen most lie between 35 and 98 meV. Of all this, only ε∞ counts as a value.", "Electrons, at Γ: the conductivity mass is 0.90, and α uses ⟨√m⟩² = 0.91. Summed over the polar modes, α is 3.07, and with a mean phonon of 64 meV the length √(ħ/2mω) is 8.1 Å. The polaron is bound by 205 meV, and its mass is 1.7. None of these numbers for the electrons counts as a value, since the crystal would distort.", "Holes, at a point near k = (0.36, 0, 0.22): the conductivity mass is 0.77, and α uses ⟨√m⟩² = 1.4. Summed over the polar modes, α is 3.80, and with a mean phonon of 64 meV the length √(ħ/2mω) is 6.5 Å. The polaron is bound by 257 meV, and its mass is 2.4. With the band's anisotropy, the coupling is taken to add to the polaron's mass as α = 4.56 would in a round band. By direction and band, the masses run from about 0.40 to 8.8 or more, so one mass stands for them only roughly. None of these numbers for the holes counts as a value, since the crystal would distort, and since in r²SCAN another valley at A, or a flat stretch of the band, lies within 0.05 eV of their edge, and the model leaves that out."]}, "run_times": {"this_property": ["r²SCAN DFPT Γ-point phonons, permittivity and Born charges with their ground state (15 atoms, 4×4×4 k-mesh, further k-points of its own for the field's response): 36 s on 16 vCPUs (Intel Xeon).", "r²SCAN single point with band energies, 4 runs (15 atoms, 4×4×4 k-mesh): from 7 s (bands at 1 k-point) to 19 s (bands at 56 k-points) on 4 vCPUs (Intel Xeon), summing to 48 s.", "r²SCAN single point with band energies (15 atoms, 4×4×4 k-mesh, bands at 197 k-points): 11 s on 16 vCPUs (Intel Xeon).", "Together these used 16 vCPU-minutes."]}}